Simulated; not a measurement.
{"formula": "Zr2Ti2GeSi", "space_group": "P4mm", "property": "optical response and colour of a metal", "method": {"name": "r²SCAN", "program": "dft", "known_error": "In our tests on 21 metals, its reflectance near 633 nm missed the measured one by 4 percentage points in the median, but by 19 to 28 in copper, TiN and AuAl₂, and in an earlier test by 38 in VN."}, "notes": ["The spectrum is that of independent particles, without local fields or spin–orbit coupling. The free electrons' damping isn't calculated, but taken as 0.1 eV. The transitions between bands are smeared by 0.1 eV, and their lifetimes, which would smooth peaks and dips, are left out.", "A reflectance is a flat surface's at normal incidence, and the colour is that of its mirror reflection in daylight. They and ε are means over polarisations. The film is free-standing and has that mean ε, and the sunlight is AM1.5G. The sphere is far smaller than the wavelength, and a value for a range is a mean over photon energy. The dip is the lowest clear local minimum from 390 to 750 nm, and its place is only rough.", "These are the figures of the magnetic order that is given, and can change much with that order. The plasma energy and colour can be far off if the moments are false.", "The lowest plasmon is taken as the first energy at which ε₁ rises through zero with an ε₂ under 2, or under 5 if that zero is sharp. The strongest peak of energy loss can lie far higher. Over 8 eV ε₁ often grazes zero, so the plasmon can be many eV wide, and another zero could have counted. Its energy hasn't been tested against measurement.", "The remaining notes are on the crystal's structure and ground state.", "r²SCAN can give a metal moments that are too large, or that the real one lacks, and can choose the wrong order."], "caution": "The crystal's structure or ground state is in some doubt; see the notes after the results.", "structure": {"cell": {"a": 3.823, "c": 7.384}, "sites": [["Zr", "1a", 0, 0, 0], ["Zr", "1b", 0.5, 0.5, 0.2823], ["Ti", "2c", 0.5, 0, 0.6472], ["Ge", "1a", 0, 0, 0.3857], ["Si", "1b", 0.5, 0.5, 0.9016]], "relaxed_in": "r²SCAN", "starting_structure": "a calculated one from the Open Quantum Materials Database"}, "values": {"unscreened_plasma_energy_of_free_electrons_eV": 3.4, "least_unscreened_plasma_energy_over_polarisations_eV": 2.33, "polarisation_of_plasmon_and_onset": "across c", "lowest_plasmon_eV": 17.18, "interband_onset_eV": null, "reflectance_percent": {"450 nm": 49, "550 nm": 50, "633 nm": 51, "650 nm": 51}, "permittivity_at_633_nm": {"ε1": 3.8, "ε2": 20}, "dip_in_reflectance": {"wavelength_nm": 480, "reflectance_percent": 48}, "interband_ε2": {"0.5 eV": 31, "0.75 eV": 24, "1 eV": 27, "1.25 eV": 28, "1.5 eV": 27, "2 eV": 19, "3 eV": 18, "5 eV": 7.6}, "colour_CIELAB": {"L*": 76, "a*": 1, "b*": 1, "C*": 1}, "sunlight_absorbed_by_an_opaque_piece_percent": 47, "daylight_through_a_10_nm_film_percent": 24, "width_of_hyperbolic_range_eV": 0.0, "absorption_of_a_small_sphere_in_water_um2_per_um3": {"400 to 700 nm": 13, "700 to 1350 nm": 4.9}, "mean_interband_ε2_from_800_to_2500_nm": 27}, "ground_state": {"method": "r²SCAN", "program": "dft", "energy_above_hull_meV_per_atom": 16, "magnetic_order": "ferromagnetic", "kind_of_order_is_decided_in_this_method": false}, "notes_on_the_results": {"notes": ["The free electrons' plasma energy is 3.40 eV (3.8 across c and 2.3 along c). The plasmon is given for light polarised across c, where the crystal conducts best. That polarisation's ε₁ first rises through zero at 0.76 eV, but with an ε₂ of 27 that is too damped to count as a plasmon. The lowest zero that is sharp, or has little loss, is the plasmon at 17.18 eV.", "Up to 8 eV, the mean ε₂ of the transitions between bands has local peaks of 28 at 1.3 eV and 11 at 7.0 eV. For light polarised across c, the ε₂ of the transitions between bands is already over 1 at 0.3 eV, the lowest energy that is looked at, so no onset is given. A clear window, in which it stays under 1 just above the plasmon, is looked for only where the plasmon lies under 5 eV.", "At 633 nm, by axis, ε is 6.6 + 18i across c and −2.0 + 22i along c. Depending on the polarisation, it reflects 48% across c and 57% along c, a contrast of 9 points.", "The absorption of a small sphere of it in water has no strong, clear peak between 0.5 and 5 eV, but rises to 49 μm² per μm³ by 5 eV. The sphere's plasmon needs ε₁ near −3.5 and a small ε₂.", "From 1.55 eV to 2.56 eV, ε₁ is negative for one polarisation and positive for another, and that is the widest of several such stretches. But to count as hyperbolic it has to be larger in size than ε₂ in both, and no such range is 0.05 eV wide. Within that stretch it comes nearest at 2.32 eV, where ε is 6.2 + 18i across c and −2.5 + 16i along c.", "The remaining notes are on the crystal's structure and ground state.", "The magnetic order is undecided, since the lowest states are too close to rank with confidence."]}, "run_times": {"this_property": ["r²SCAN single point with independent-particle optics (6 atoms, 800 k-points, 400-point k-mesh for the optics, 88 bands, k·p interpolation between the k-points, spin-polarised): 1.7 min on 4 vCPUs (AMD EPYC)."]}}